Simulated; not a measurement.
{"film": "amorphous In–Ga–Zn oxide (In:Ga:Zn = 2:3:1)", "defect": "one added H", "method": "Plane-wave PAW DFT in VASP 6.6.1, with the potentials In_d, Ga_d_GW, Zn, O and H, at 450 eV, in a periodic amorphous cell of about 72 metal atoms, made self-consistent at the one k-point (¼, ¼, ¼). Each run begins with a rough one in PBEsol, which in a charged cell gives a BRMIX warning, as it starts from neutral atoms. Every run is a single point at a structure that r²SCAN relaxed in our DFT code, in a cell that a learned potential had quenched. A defect's structure is a minimum from a search about one site. It needn't be the lowest there, nor its charge the stable one. The cell has one defect for about 100 O, and a uniform background cancels any charge. Its O are matched to the perfect film's by the least movement, which also names any vacant site, and a distance from the defect is from the nearest of that site and its H. r²SCAN and LAK are meta-GGAs, and HSE06 is a screened hybrid. A quadrupole coupling, as NMR sees it, is C_Q = eQV_zz/h, where V_zz is the largest principal value in size of the electric field gradient at the nucleus, with the atoms at rest and no spin. η is that tensor's asymmetry, from 0 to 1, and near 1 the sign of C_Q means little. Q is 2.85783 for ²H, −25.58 for ¹⁷O, 772 for ¹¹⁵In, 107 for ⁷¹Ga and 122 for ⁶⁷Zn, in mb (Pyykkö, Mol. Phys. 116, 1328, 2018), the last good to 8%. The cores are frozen, so their polarisation is left out. The atoms described are any H, any hydroxyl's O, the nearest metal to any H on metal and, where electrons are trapped, the nearby metal or pair of metals whose spheres gain most s electrons in r²SCAN. Beside an H, those must also match the metals that hold the electrons in our DFT code. If that leaves no O or no metal, the most changed one is added, which is that within 4 Å whose 1s level the defect moves most, up or down. In, Ga and Zn count as bonded to O within 2.65, 2.35 and 2.5 Å, and to H within 2.45, 2.2 and 2.25, and H to O within 1.3.", "film's_making": "The film is modelled by 8 cubic, periodic and stoichiometric cells of 174 atoms, with no surface and no hydrogen of their own. A learned potential cooled each from a melt, at 10 K/ps from 1,900 to 700 K, at no pressure. r²SCAN relaxed the cells to zero pressure, though a cube keeps a shear stress of about 1 GPa, and aged them: it put a vacancy (neutral, and +2) or a proton at each O, or a hydride beside each metal atom, relaxed, undid that and relaxed again, and kept any form that was over 0.04 eV lower with no O–O or metal–metal bond. A wider search can still find lower ones. A sputtered or ALD film isn't made so, and its structure may differ.", "known_errors": "Against PySCF's r²SCAN with all electrons in 11 small molecules, the gradients at In, Ga and Zn were on average 10 to 12% too small with the usual potentials, and 2 to 4% with semicore ones, which free the next s and p shells. With either they were about 4% too small at O, and 3% too large at H. In four cells of amorphous InGaZnO₄, semicore potentials raised In's by 10%, Ga's by 9% and Zn's by 4%. No value here is corrected for that. In five defects' cells with the usual potentials, a cutoff of 600 eV or four k-points moved an element's in r²SCAN by under 1% on average. No larger cell was tried, and no second code has repeated a film.", "lab_check": "Against seven measured couplings of Zn, Ga and O in crystalline oxides and hydroxides, r²SCAN's median miss was 20%, which misses our bar of 15%, LAK's 20% and HSE06's 18%. r²SCAN's were 20 to 26% too small at three Ga, 43% at the one Zn, and up to 17% too large at three O. With semicore potentials, which we tried afterwards, its median miss was 18%. We found none at In or H, or in a film.", "series": "Quadrupole couplings: added H atoms in amorphous In–Ga–Zn oxide (In:Ga:Zn = 2:3:1)", "cell": {"name": "cell 6, site 72", "atoms_with_no_defect": "In24 Ga36 Zn12 O102", "side_Å": 13.13, "film's_density_g/cm³": 5.81}, "charge": "+1", "hydrogen_is": "a hydroxyl", "atoms_within_4_Å_of_the_defect_or_described_below,_by_their_numbers_in_this_cell,_xyz_in_Å": "H 174: 0.00 0.00 0.00; O 150: -0.31 0.67 0.63; Ga 46: 1.19 1.61 1.39; O 107: -1.61 0.60 -1.84; O 125: 1.08 0.27 -2.43; Ga 27: -1.13 2.19 -1.04; Ga 47: -1.80 -0.05 2.04; O 79: 2.61 1.52 0.26; O 112: 2.61 -1.63 -0.57; O 166: -3.04 -0.58 0.79; O 74: 0.53 2.94 -1.43; O 115: -0.71 -1.21 3.03; Ga 56: 2.35 -1.01 -2.29; In 3: -3.25 -0.44 -1.28; O 72: 1.52 0.91 3.05; O 144: -1.87 1.74 2.50; O 117: 0.51 3.29 1.59; In 14: 2.40 1.99 -1.98; In 22: -0.48 0.44 -3.72; Ga 32: 3.84 -0.08 -0.22; O 83: -2.14 3.27 0.04", "about_this_form": ["A wider search in r²SCAN has since found a lower form at this site and charge."], "nuclei": [{"nucleus": "²H of atom 174", "is": "a hydroxyl's H", "neighbours_(and_how_many_O_each_metal_has)": "nearest O at 0.971 and 2.51 Å; its O has Ga at 1.93 Å (4 O), Ga at 2.17 Å (5 O)", "C_Q_MHz": {"r²SCAN": 0.285, "LAK": 0.285, "HSE06": 0.286}, "η": {"r²SCAN": 0.04, "LAK": 0.04, "HSE06": 0.04}}, {"nucleus": "¹⁷O of atom 150", "is": "a hydroxyl's O", "neighbours_(and_how_many_O_each_metal_has)": "Ga at 1.93 Å (4 O), Ga at 2.17 Å (5 O); H at 0.971 Å", "from_the_defect_Å": 0.97, "in_the_perfect_film": "Ga at 1.85 Å (4 O), Ga at 1.88 Å (4 O), Ga at 2.00 Å (5 O)", "moved_from_there_Å": 0.2, "in_the_perfect_film_in_r²SCAN": {"C_Q_MHz": 5.88, "η": 0.17}, "C_Q_MHz": {"r²SCAN": -5.78, "LAK": -5.99, "HSE06": -5.78}, "η": {"r²SCAN": 0.56, "LAK": 0.51, "HSE06": 0.58}}, {"nucleus": "⁷¹Ga of atom 46", "is": "the most changed metal within 4 Å", "neighbours": "O at 1.82, 1.82, 1.84 and 1.93 Å; nearest metal Ga at 3.27 Å", "from_the_defect_Å": 2.44, "in_the_perfect_film": "O at 1.83, 1.84, 1.85 and 1.85 Å; nearest metal Ga at 3.14 Å", "moved_from_there_Å": 0.08, "in_the_perfect_film_in_r²SCAN": {"C_Q_MHz": -8.6, "η": 0.53}, "C_Q_MHz": {"r²SCAN": 16.3, "LAK": 16.6, "HSE06": 16.9}, "η": {"r²SCAN": 0.43, "LAK": 0.44, "HSE06": 0.45}}], "other_atoms_within_4_Å": {"columns": "the atom (and its neighbours), its distance from the defect in Å, C_Q in MHz in the perfect film in r²SCAN, the same here in r²SCAN, LAK and HSE06, and η here in r²SCAN", "rows": ["O 107 (In2Ga) 2.51 6.91 6.42 5.98 6.63 0.33", "O 125 (In2Ga) 2.68 5.09 4.36 3.96 4.61 0.42", "Ga 27 (4 O, was 5 O) 2.68 -13.8 23.0 23.5 24.0 0.60", "Ga 47 (5 O, was 4 O) 2.72 8.7 24.2 24.7 25.1 0.23", "O 79 (In2Ga2) 3.03 -3.53 -3.80 -3.63 -3.89 0.84", "O 112 (InGa2) 3.12 3.85 3.62 3.29 3.70 0.90", "O 166 (In2Ga) 3.19 5.20 5.24 4.74 5.54 0.35", "O 74 (In2GaZn) 3.31 -3.15 -3.67 -3.50 -3.78 0.44", "O 115 (InGa2) 3.34 6.07 5.99 5.66 6.15 0.29", "Ga 56 (4 O) 3.43 27.7 24.8 24.7 25.4 0.31", "In 3 (4 O) 3.52 203 190 188 203 0.62", "O 72 (InGa2) 3.53 5.16 5.13 4.68 5.36 0.27", "O 144 (InGa2) 3.58 4.96 5.09 4.80 5.27 0.54", "O 117 (InGa2) 3.69 4.30 4.26 -4.00 4.50 0.99", "In 14 (6 O) 3.70 159 171 168 178 0.73", "In 22 (6 O) 3.77 -310 -301 -298 -317 0.45", "Ga 32 (5 O) 3.84 -36.7 -35.6 -36.0 -36.9 0.38", "O 83 (In2Ga) 3.91 4.35 4.49 4.07 4.80 0.66"]}, "run_times": ["r²SCAN ground state, with core levels and field gradients, in VASP, 2 runs (174 to 175 atoms): 623 to 743 s each on 16 vCPUs (AMD EPYC, Intel Xeon).", "LAK ground state, with core levels and field gradients, in VASP (175 atoms): 804 s on 16 vCPUs (AMD EPYC).", "HSE06 ground state, with core levels and field gradients, in VASP (175 atoms): 3,614 s on 16 vCPUs (AMD EPYC)."]}